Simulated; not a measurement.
{"molecule": "CrCl4", "what": "The cross section and rate for the ionisation of chromium tetrachloride by electrons, with its polarisability, in the gas", "formula": "Cl4Cr", "about": "Each species is calculated as one molecule in vacuum, in its lowest form found. Molecules are chosen to fill series, and some have never been made.", "series": ["The ions of MCl4, in the gas", "The ions of CrX4, in the gas", "The ions of CrClₙ, in the gas"], "method": {"structure": "The lowest form found of the neutral, a triplet, from starts that the learned potential OrbMol-v2 proposed. It was relaxed in ωB97X-D3(BJ), in PySCF.", "cross_section": "The binary-encounter-Bethe (BEB) model of Kim and Rudd (Phys. Rev. A 50, 3954), a formula with no fitted constant, on the binding and kinetic energies of Hartree–Fock orbitals from PySCF 2.15.1. Those are in def2-TZVP. The level with the largest share (56%) of the orbital that ωB97X-D3(BJ)'s ion lacks is moved to ωB97M-V's vertical ionisation energy, as is any that lies above that, and the others keep Hartree–Fock's energies, which are often too deep. The rates depend strongly on those levels, so they're rougher than the peak. It's the total over all the ions that a collision gives, but leaves out excitation followed by autoionisation. Orbitals of like energies are listed together. Atoms beyond Ne have that basis uncontracted, and SBKJC core potentials, after Huo and Kim (Chem. Phys. Lett. 319, 576). Ionisation from those cores is left out.", "on_G₀W₀'s_levels": "The same sum, on ωB97X-D3(BJ)'s orbitals in that basis, with their binding energies from PySCF's G₀W₀ (density-fitted, by analytic continuation), and with no level moved. Each estimates a band of the photoelectron spectrum, without spin–orbit coupling, though beyond about 20 eV a real band often breaks up into satellites. Levels that DFT puts deeper than 40 eV only keep DFT's energies, and are marked so. A level's make-up is Löwdin's, in the free atoms' orbitals. Each spin has levels of its own, which only roughly stand for the ion's multiplets.", "dipole_and_polarisability": "ωB97M-V without its VV10 term, in PySCF, with all electrons in x2c-TZVPPall and diffuse functions. The polarisability is the electronic part alone, from the dipole in small static fields."}, "checks_against_measurements": ["On 1 measured peak cross section of a transition metal's compound, BEB on Hartree–Fock's levels is off by 0.30 Å² (2.0%), but that is too few to judge. BEB on G₀W₀'s levels is off by 9.7%.", "The rates, and the cross sections away from the peak, aren't checked.", "On 23 measured first photoelectron bands of transition metals' compounds (mostly closed shells), G₀W₀ is off by a mean of 0.25 eV (2.6%) and at most 0.7 eV, which passes the limit of 5% that was set beforehand. Their deeper levels aren't checked.", "On 16 measured polarisabilities (of hydrides, halides, three metallocenes and OsO4), ωB97M-V is off by a mean of 0.31 Å³ (3.6%), which passes the limit of 6% that was set beforehand, as do its trends. It had no case like this one, so this counts as unchecked."], "doubts": ["Some of these results are doubtful; see the notes after them."], "vertical_ionisation_energy_eV": {"ωB97M-V": 10.78, "PBE0-D3(BJ)": 10.47, "r²SCAN-D4": 9.9, "B2GP-PLYP-D3(BJ)": 10.36, "CCSD(T)": 10.17}, "Hartree–Fock_orbitals_[binding_eV,kinetic_eV,electrons]": [[12.9, 24.7, 6], [13.3, 36.4, 2, "moved to the ionisation energy"], [14.4, 23.4, 8], [15.3, 33.6, 3], [15.4, 23.1, 1], [15.5, 53.5, 3], [16.2, 23.5, 1], [21.9, 153.9, 2], [30.1, 17.2, 6], [30.7, 14.5, 2], [64.2, 84.4, 3], [71.3, 85.9, 3], [100.2, 46.3, 1], [106.1, 46.7, 1]], "BEB_cross_section_Å²": {"12 eV": 0.125, "15 eV": 1.12, "20 eV": 4.65, "30 eV": 9.38, "50 eV": 13.4, "70 eV": 14.3, "100 eV": 14.0, "200 eV": 11.1, "500 eV": 6.58, "1000 eV": 4.0}, "its_peak": {"eV": 76, "Å²": 14.3}, "BEB_rate_coefficient_for_Maxwellian_electrons_m³_per_s": {"kT = 2 eV": {"value": 1.7e-16, "with_the_methods'_highest_and_lowest_ionisation_energies": [1.7e-16, 2.2e-16]}, "kT = 3 eV": {"value": 1.9e-15, "with_the_methods'_highest_and_lowest_ionisation_energies": [1.9e-15, 2.2e-15]}, "kT = 5 eV": {"value": 1.5e-14, "with_the_methods'_highest_and_lowest_ionisation_energies": [1.5e-14, 1.6e-14]}, "kT = 10 eV": {"value": 9.1e-14, "with_the_methods'_highest_and_lowest_ionisation_energies": [9.1e-14, 9.4e-14]}}, "on_G₀W₀'s_levels": {"G₀W₀_levels_[binding_eV,kinetic_eV,electrons,make-up]": [[10.9, 75.8, 2, "78% Cl 3p, 20% Cr 3d"], [11.9, 25.1, 6, "100% Cl 3p"], [13.2, 23.3, 6, "96% Cl 3p"], [13.3, 29.7, 2, "81% Cl 3p"], [13.8, 44.2, 3, "76% Cl 3p, 21% Cr 3d"], [14.0, 56.0, 3, "63% Cl 3p, 32% Cr 3d"], [14.4, 24.0, 2, "90% Cl 3p"], [14.4, 106.0, 2, "76% Cr 3d, 22% Cl 3p"], [25.4, 17.4, 6, "94% Cl 3s"], [25.8, 14.7, 2, "82% Cl 3s"], [55.9, 83.4, 3, "99% Cr 3p", "DFT's"], [58.7, 84.4, 3, "99% Cr 3p", "DFT's"], [86.1, 45.7, 1, "98% Cr 3s", "DFT's"], [88.7, 46.0, 1, "98% Cr 3s", "DFT's"]], "BEB_cross_section_Å²": {"12 eV": 0.0847, "15 eV": 1.92, "20 eV": 5.98, "30 eV": 11.2, "50 eV": 15.5, "70 eV": 16.4, "100 eV": 15.9, "200 eV": 12.7, "500 eV": 7.47, "1000 eV": 4.53}, "its_peak": {"eV": 74, "Å²": 16.4}, "BEB_rate_coefficient_for_Maxwellian_electrons_m³_per_s": {"kT = 2 eV": 2.5e-16, "kT = 3 eV": 2.6e-15, "kT = 5 eV": 2e-14, "kT = 10 eV": 1.1e-13}, "agreement": "Its first level, at 10.95 eV, is 2% above ωB97M-V's vertical ionisation energy. Its peak is 15% above that on Hartree–Fock's levels, and its rate at kT = 3 eV is 38% above theirs."}, "in_ωB97M-V": {"dipole_moment_D": 0.0, "mean_polarisability_Å³": 14.4}, "atoms_in_ωB97X-D3(BJ)_Å": "Cr 0.000 0.000 0.000; Cl -1.404 -0.880 -1.276; Cl 1.857 0.085 -0.957; Cl -0.619 1.935 0.494; Cl 0.169 -1.143 1.743", "notes_on_the_results": {"doubts": ["ωB97M-V is 0.61 eV from CCSD(T) for the vertical ionisation energy, so the main value is unsure.", "CCSD(T) is unsure, since its triples move it by 1.06 eV for the vertical ionisation energy.", "In the reference determinant of CCSD(T), CrCl4⁺ at the neutral's structure is a mixture of spins (⟨S²⟩ is 1.04, against 0.75 for a pure doublet), which makes CCSD(T) and B2GP-PLYP-D3(BJ) less sure."]}, "run_times": ["ωB97X-D3(BJ) relaxations of a neutral species, with its vibrations, and its single points in four functionals and with spin–orbit coupling, and its ions at that structure, its Hartree–Fock orbitals and its dipole in small fields, in PySCF (5 atoms): 1,569 s on 4 vCPUs (AMD EPYC).", "ωB97X-D3(BJ) single points of a neutral and its cation, with the neutral's Hartree–Fock orbitals and G0W0 levels, in PySCF (5 atoms): 145 s on 4 vCPUs (AMD EPYC)."]}